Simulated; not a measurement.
{"formula": "Mg2Co3O8", "space_group": "P6_3mc", "property": "phonon spectrum", "method": {"name": "harmonic phonons by finite displacements in r²SCAN+U", "program": "The DFT code for the forces and phonopy 4.13 for the interpolation, with our own scripts for the force constants and sums", "known_error": "In our tests of r²SCAN on magnetic insulators, mostly with a U, the highest optical frequency at Γ, without any longitudinal shift, was typically 1% from the measured one and at worst 35% (17 crystals), and the entropy, which lacks the spins' part, up to 22% too low (4)."}, "notes": ["The force constants are from frozen waves at 4 distinct wavevectors, on a superlattice that is at least 11 Å across.", "The LO–TO splitting is from Born charges and ε∞ found by perturbation theory with PBEsol+U, on the crystal as relaxed in PBEsol+U, with a U of 3.32 eV on Co, so the longitudinal modes and the highest frequency are less sure than the rest.", "The sums over the modes are given whether or not the crystal survives to each temperature, and leave out anharmonicity, thermal expansion and the spins' part.", "An instability between the calculated wavevectors could be missed, as could a weak one to a uniform strain.", "The Debye temperature is that of a Debye spectrum with the same mean frequency, and can lie far from the usual one, which rests on the sound waves.", "The dispersion's lines are in the reciprocal axes of the conventional cell, and run from Γ up to the wave that doubles the primitive cell. A point with * is interpolated, which is least sure for the lowest branches, and can make a real mode imaginary. At ζ = 0 the longitudinal modes have their shift for that direction.", "The remaining notes are on the crystal's structure and ground state.", "In our tests on oxides, the gap in r²SCAN with a U missed measured ones by 0.5 eV on average, and was about as often too wide as too narrow.", "r²SCAN+U can choose the wrong magnetic order, or give one to a crystal that really has none."], "caution": "The crystal's structure or ground state is in some doubt; see the notes after the results.", "values": {"has_imaginary_modes": false, "highest_frequency_cm-1": 758, "optical_frequencies_at_gamma_cm-1": [91, 91, 162, 216, 216, 227, 231, 248, 248, 261, 261, 262, 262, 279, 294, 294, 295, 305, 305, 333, 333, 347, 348, 348, 366, 394, 408, 408, 411, 424, 424, 439, 441, 441, 447, 448, 448, 490, 490, 493, 496, 496, 497, 503, 517, 523, 536, 536, 536, 537, 537, 548, 548, 550, 550, 594, 596, 596, 600, 600, 601, 653, 653, 657, 657, 662, 662, 686, 686, 692, 692, 704, 734, 741, 754], "frequencies_at_zone_boundary_cm-1": {"A": [59, 59, 59, 59, 112, 112, 229, 229, 236, 236, 236, 236, 257, 257, 257, 257, 286, 286, 307, 307, 307, 307, 334, 334, 334, 334, 384, 384, 403, 403, 415, 415, 415, 415, 443, 443, 447, 447, 447, 447, 493, 493, 493, 493, 496, 496, 511, 511, 536, 536, 536, 536, 542, 542, 548, 548, 548, 548, 598, 598, 598, 598, 598, 598, 653, 653, 660, 660, 660, 660, 689, 689, 689, 689, 735, 735, 758, 758], "M": [125, 127, 136, 145, 154, 168, 182, 213, 215, 216, 230, 238, 257, 261, 273, 283, 283, 298, 308, 308, 314, 317, 321, 331, 333, 338, 339, 354, 378, 378, 382, 388, 396, 405, 433, 448, 448, 459, 464, 467, 475, 477, 490, 492, 502, 507, 519, 519, 521, 530, 538, 540, 546, 548, 557, 560, 580, 582, 598, 607, 615, 625, 638, 642, 644, 646, 648, 656, 662, 665, 677, 678, 678, 679, 708, 723, 742, 745], "L": [129, 129, 132, 132, 164, 164, 195, 195, 226, 226, 233, 233, 269, 269, 271, 271, 282, 282, 312, 312, 313, 313, 325, 325, 335, 335, 343, 343, 381, 381, 386, 386, 402, 402, 439, 439, 455, 455, 465, 465, 477, 477, 490, 490, 504, 504, 521, 521, 528, 528, 536, 536, 546, 546, 559, 559, 581, 581, 609, 609, 611, 611, 641, 641, 642, 642, 647, 647, 670, 670, 678, 678, 682, 682, 712, 712, 744, 744]}, "dispersion_cm-1": {"(ζ, 0, 0)": {"ζ = 0": [0, 0, 0, 91, 91, 162, 216, 216, 227, 231, 248, 248, 261, 261, 262, 263, 279, 294, 295, 298, 305, 305, 333, 333, 347, 348, 349, 366, 394, 408, 411, 411, 424, 424, 439, 441, 447, 448, 448, 450, 490, 490, 493, 496, 497, 500, 503, 517, 523, 536, 536, 536, 537, 546, 548, 550, 550, 581, 594, 597, 597, 600, 601, 644, 653, 653, 657, 657, 662, 662, 686, 692, 692, 704, 709, 734, 741, 754], "ζ = 1/4*": [57, 75, 118, 135, 141, 155, 198, 213, 221, 222, 231, 240, 257, 259, 269, 276, 278, 290, 296, 304, 313, 315, 319, 323, 344, 356, 357, 363, 387, 389, 390, 399, 407, 415, 435, 446, 453, 460, 461, 464, 472, 474, 490, 493, 500, 507, 514, 518, 521, 522, 535, 542, 546, 548, 551, 555, 572, 584, 587, 600, 604, 608, 633, 644, 647, 649, 651, 658, 659, 669, 681, 684, 687, 696, 715, 726, 738, 745], "ζ = 1/2": [125, 127, 136, 145, 154, 168, 182, 213, 215, 216, 230, 238, 257, 261, 273, 283, 283, 298, 308, 308, 314, 317, 321, 331, 333, 338, 339, 354, 378, 378, 382, 388, 396, 405, 433, 448, 448, 459, 464, 467, 475, 477, 490, 492, 502, 507, 519, 519, 521, 530, 538, 540, 546, 548, 557, 560, 580, 582, 598, 607, 615, 625, 638, 642, 644, 646, 648, 656, 662, 665, 677, 678, 678, 679, 708, 723, 742, 745]}, "(ζ, ζ, 0)": {"ζ = 0": [0, 0, 0, 91, 91, 162, 216, 216, 227, 231, 248, 248, 261, 261, 262, 263, 279, 294, 295, 298, 305, 305, 333, 333, 347, 348, 349, 366, 394, 408, 411, 411, 424, 424, 439, 441, 447, 448, 448, 450, 490, 490, 493, 496, 497, 500, 503, 517, 523, 536, 536, 536, 537, 546, 548, 550, 550, 581, 594, 597, 597, 600, 601, 644, 653, 653, 657, 657, 662, 662, 686, 692, 692, 704, 709, 734, 741, 754], "ζ = 1/3*": [137, 144, 144, 170, 176, 181, 181, 187, 206, 206, 237, 237, 257, 257, 257, 288, 288, 289, 297, 297, 307, 307, 336, 336, 342, 343, 359, 369, 369, 384, 384, 385, 401, 401, 422, 423, 438, 444, 462, 462, 484, 484, 496, 496, 499, 500, 523, 524, 524, 537, 544, 544, 548, 548, 557, 557, 578, 580, 598, 627, 627, 628, 628, 629, 645, 645, 656, 659, 659, 667, 675, 675, 679, 680, 706, 706, 744, 744], "ζ = 1/2": [125, 127, 136, 145, 154, 168, 182, 213, 215, 216, 230, 238, 257, 261, 273, 283, 283, 298, 308, 308, 314, 317, 321, 331, 333, 338, 339, 354, 378, 378, 382, 388, 396, 405, 433, 448, 448, 459, 464, 467, 475, 477, 490, 492, 502, 507, 519, 519, 521, 530, 538, 540, 546, 548, 557, 560, 580, 582, 598, 607, 615, 625, 638, 642, 644, 646, 648, 656, 662, 665, 677, 678, 678, 679, 708, 723, 742, 745]}, "(0, 0, ζ)": {"ζ = 0": [0, 0, 0, 91, 91, 162, 216, 216, 227, 231, 248, 248, 261, 261, 262, 262, 281, 294, 294, 295, 305, 305, 333, 333, 348, 348, 366, 394, 394, 408, 408, 412, 424, 424, 439, 441, 441, 447, 448, 448, 490, 490, 496, 496, 497, 497, 503, 517, 536, 536, 536, 537, 537, 542, 548, 548, 550, 550, 596, 597, 597, 600, 600, 601, 653, 654, 657, 657, 662, 662, 686, 686, 692, 692, 728, 741, 751, 754], "ζ = 1/4*": [31, 31, 60, 82, 82, 148, 223, 223, 228, 230, 247, 247, 258, 258, 260, 260, 282, 292, 299, 299, 307, 307, 332, 332, 343, 343, 372, 392, 397, 409, 410, 410, 421, 421, 440, 443, 443, 446, 449, 449, 491, 491, 495, 495, 496, 497, 506, 516, 536, 536, 537, 537, 538, 543, 548, 548, 549, 549, 597, 597, 597, 600, 600, 600, 653, 653, 658, 658, 661, 661, 687, 687, 691, 691, 730, 739, 754, 757], "ζ = 1/2": [59, 59, 59, 59, 112, 112, 229, 229, 236, 236, 236, 236, 257, 257, 257, 257, 286, 286, 307, 307, 307, 307, 334, 334, 334, 334, 384, 384, 403, 403, 415, 415, 415, 415, 443, 443, 447, 447, 447, 447, 493, 493, 493, 493, 496, 496, 511, 511, 536, 536, 536, 536, 542, 542, 548, 548, 548, 548, 598, 598, 598, 598, 598, 598, 653, 653, 660, 660, 660, 660, 689, 689, 689, 689, 735, 735, 758, 758]}}, "density_of_states": {"bin_width_cm-1": 40, "percent_of_modes": [0, 1, 2, 3, 3, 6, 6, 7, 6, 6, 4, 8, 8, 11, 4, 6, 10, 5, 3]}, "mean_frequency_cm-1": 446, "mean_frequency_by_element_cm-1": {"Mg": 342, "Co": 358, "O": 506}, "debye_temperature_of_the_mean_frequency_K": 856, "widest_gap_cm-1": 0, "zero_point_energy_meV_per_atom": 83.0, "vibrational_free_energy_meV_per_atom": {"50 K": 83, "100 K": 82, "200 K": 78, "298 K": 68, "600 K": 3, "1000 K": -136}, "vibrational_entropy_J_per_K_mol_atoms": {"50 K": 0.4, "100 K": 1.9, "200 K": 7.2, "298 K": 13.0, "600 K": 27.1, "1000 K": 39.0}, "isochoric_heat_capacity_J_per_K_mol_atoms": {"50 K": 0.9, "100 K": 4.2, "200 K": 11.9, "298 K": 17.0, "600 K": 22.4, "1000 K": 24.0}, "isochoric_specific_heat_at_298_K_J_per_g_K": 0.624, "mean_on_site_force_constant_N_per_m": {"Mg": 192, "Co": 544, "O": 265}, "rms_displacement_along_one_axis_at_298_K_Å": {"Mg": 0.071, "Co": 0.056, "O": 0.07}, "rms_displacement_along_one_axis_at_0_K_Å": {"Mg": 0.049, "Co": 0.033, "O": 0.05}, "rms_displacement_by_axis_at_298_K_Å": {"Mg": {"c": 0.073, "perpendicular to c": 0.071}, "Co": {"c": 0.062, "perpendicular to c": 0.052}, "O": {"c": 0.075, "perpendicular to c": 0.067}}}, "structure": {"cell": {"a": 5.648, "c": 9.236}, "sites": [["Mg", "2b", "1/3", "2/3", 0], ["Mg", "2b", "1/3", "2/3", 0.4033], ["Co", "6c", 0.1641, 0.8359, 0.6802], ["O", "2a", 0, 0, 0.0733], ["O", "2b", "1/3", "2/3", 0.788], ["O", "6c", 0.1575, 0.8425, 0.2788], ["O", "6c", 0.4813, 0.5187, 0.5655]], "relaxed_in": "r²SCAN+U (U = 2.3 eV on Co)", "starting_structure": "a calculated one from the Alexandria database"}, "ground_state": {"method": "r²SCAN+U", "program": "dft", "energy_above_hull_meV_per_atom": 79, "magnetic_order": "ferromagnetic", "kind_of_order_is_decided_in_this_method": false}, "notes_on_the_results": {"notes": ["The optical frequencies at Γ are without the shift of the longitudinal modes, which takes none above the highest.", "The zone's boundary is listed only where a wave doubles the cell. The softest mode there has 53% of its kinetic energy on Co, 36% on O and 11% on Mg, and moves the atoms mostly perpendicular to c.", "The spectrum has no gap wider than 6 cm⁻¹.", "The forces are those of its calculated ferromagnetic order at 0 K.", "The remaining notes are on the crystal's structure and ground state.", "The magnetic order is undecided, since the lowest states are too close to rank with confidence.", "The gap depends on the order: in r²SCAN+U and on the same k-points, another state, with opposed spins and no net moment, has a gap that is 0.23 eV wider."]}, "run_times": {"this_property": ["r²SCAN+U single point, 78 runs (spin-polarised): from 25 s (26 atoms, 144 k-points) to 3.1 min (52 atoms, 72 k-points) on 16 vCPUs, summing to 2.4 h.", "PBEsol+U single point, 4 runs (26 atoms, spin-polarised): from 19 s (48 k-points) to 53 s (192 k-points) on 4 vCPUs (AMD EPYC), summing to 2.4 min.", "PBEsol+U search for the lowest filling of the orbitals (26 atoms, 18 k-points, spin-polarised, light settings): 82 s on 4 vCPUs (AMD EPYC).", "PBEsol+U relaxation (26 atoms, 100 k-points, spin-polarised, 5 steps): 21 s on 16 vCPUs (AMD EPYC).", "PBEsol+U single point with band energies, 2 runs (26 atoms, 196 k-points, spin-polarised): 27 s (bands at 30 k-points) and 34 s (bands at 66 k-points) on 16 vCPUs (AMD EPYC).", "PBEsol+U single point with band energies (26 atoms, 196 k-points, bands at 6 k-points, spin-polarised): 55 s on 4 vCPUs (AMD EPYC).", "PBEsol+U DFPT permittivity and Born charges with their ground state (26 atoms, 144 k-points, further k-points of its own for the field's response, spin-polarised): 72 s on 16 vCPUs (AMD EPYC).", "phonopy, phonon spectrum and thermal properties from given force constants (26 atoms): 7 s on 4 vCPUs (AMD EPYC).", "phonopy, phonon density of states from given force constants (26 atoms): 4 s on 4 vCPUs (AMD EPYC).", "phonopy, phonon dispersion from given force constants (26 atoms): 2 s on 4 vCPUs (AMD EPYC).", "Together these used 39 vCPU-hours."]}}